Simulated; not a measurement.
{"formula": "AgScSe2", "space_group": "P-3m1", "property": "quasiparticle band gap", "method": {"name": "G₀W₀ from r²SCAN with the DFT code's correction for the incomplete basis, without phonons or spin–orbit coupling, but for the values that name the coupling", "program": "The DFT code, with the basis correction from", "known_error": "In our tests on 29 compounds of Ag, G₀W₀ from r²SCAN with the basis correction and the self-energy's diagonal alone missed 16 measured band gaps by 0.2 eV on average (by 7% in the median) and by 0.4 at worst, and was too wide in 4 and too narrow in 12. It lay from 0.27 eV below to 0.70 eV above the 13 measured optical gaps, which excitons can lower, and differed from them by 9% in the median. Spin–orbit coupling was included in those tests."}, "notes": ["For the gap with spin–orbit coupling, each band edge is moved as the coupling moves it in r²SCAN.", "Coordinates of k are in the reciprocal axes of the conventional cell."], "values": {"band_gap_eV": 1.76, "gap_type": "indirect", "valence_top_at": "A", "conduction_bottom_at": "L", "least_direct_gap_eV": 2.46, "least_direct_gap_at": "near k = (0.39, 0, 0.34)", "numerical_error_eV": 0.25, "quasiparticle_weight_at_valence_top": 0.77, "quasiparticle_weight_at_conduction_bottom": 0.74, "gap_between_the_same_states_in_r²SCAN_eV": 0.98, "gap_between_the_same_states_with_bare_exchange_eV": null, "band_gap_with_spin_orbit_eV": 1.64, "least_direct_gap_with_spin_orbit_eV": 2.46}, "structure": {"cell": {"a": 3.896, "c": 6.627}, "sites": [["Ag", "1a", 0, 0, 0], ["Sc", "1b", 0, 0, 0.5], ["Se", "2d", "1/3", "2/3", 0.2683]], "relaxed_in": "r²SCAN", "starting_structure": "a calculated one from the Materials Project"}, "ground_state": {"method": "r²SCAN", "program": "dft", "energy_above_hull_meV_per_atom": 0, "band_gap_eV": 0.98, "magnetic_order": "none"}, "notes_on_the_results": {"notes": ["On 243 k-points, with the screening and the empty bands cut off at 100 eV, G₀W₀'s gap is an unconverged 1.66 eV between the final edge states. Extrapolating the mesh, from 144 and 243 points, changes that by −0.02 eV. The DFT code's own correction for the incomplete basis, taken from two further runs on that finer mesh, one without it and one with it and with the program's own choice of bands and screening cutoff, changes it by +0.12 eV. An edge lies between the mesh's points, where the correction is interpolated. The numerical error is about ±0.25 eV, mostly from the basis. The basis's share of that error isn't measured for this crystal, but is taken as 40% of the correction, and at least 0.25 eV.", "An edge lies at a k-point that only the coarser mesh has, so the gap with bare exchange isn't given.", "The compact d levels of Ag converge very slowly with the basis in GW, so where they form a band edge, the gap rests on the DFT code's correction for that basis, and may be off by a few tenths of an eV.", "As is usual, this G₀W₀ takes only the self-energy's diagonal, and linearises the quasiparticle equation. The weights Z are from the runs without the basis correction.", "The DFT code gives the quasiparticle levels and their correction for the basis, and our own scripts extrapolate them in k-points and interpolate them onto a denser mesh of k-points."]}, "run_times": {"this_property": ["G₀W₀@r²SCAN quasiparticle energies with their ground state (4 atoms, 144 k-points, 229 bands, 100 eV screening cutoff): 22 s on 4 vCPUs (AMD EPYC).", "G₀W₀@r²SCAN quasiparticle energies with their ground state (4 atoms, 243 k-points, 229 bands, 100 eV screening cutoff): 16 s on 16 vCPUs (AMD EPYC).", "r²SCAN single point with band energies (4 atoms, 144 k-points, bands at 48 k-points): 4 s on 4 vCPUs (AMD EPYC).", "G₀W₀@r²SCAN quasiparticle energies without the basis correction, with their ground state (4 atoms, 243 k-points, 229 bands, 100 eV screening cutoff): 1.8 min on 4 vCPUs (Intel Xeon).", "G₀W₀@r²SCAN quasiparticle energies with the basis correction, with their ground state (4 atoms, 243 k-points, 161 bands, 100 eV screening cutoff): 1.9 min on 4 vCPUs (Intel Xeon).", "r²SCAN+SOC single point with band energies (4 atoms, 144 k-points, with a search for the band edges over many further k-points): 5 s on 16 vCPUs (AMD EPYC).", "Together these used 22 vCPU-minutes."]}}